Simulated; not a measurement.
{"formula": "Y4ZnSe2", "space_group": "C2/m", "property": "optical response and colour of a metal", "method": {"name": "r²SCAN+rVV10", "program": "dft", "known_error": "In our tests on 21 metals, its reflectance near 633 nm missed the measured one by 4 percentage points in the median, but by 19 to 28 in copper, TiN and AuAl₂, and in an earlier test by 38 in VN."}, "notes": ["The spectrum is that of independent particles, without local fields or spin–orbit coupling. The free electrons' damping isn't calculated, but taken as 0.1 eV. The transitions between bands are smeared by 0.1 eV, and their lifetimes, which would smooth peaks and dips, are left out.", "A reflectance is a flat surface's at normal incidence, and the colour is that of its mirror reflection in daylight. They and ε are means over polarisations. The film is free-standing and has that mean ε, and the sunlight is AM1.5G. The sphere is far smaller than the wavelength, and a value for a range is a mean over photon energy.", "The lowest plasmon is taken as the first energy at which ε₁ rises through zero with an ε₂ under 2, or under 5 if that zero is sharp. The strongest peak of energy loss can lie far higher. Over 8 eV ε₁ often grazes zero, so the plasmon can be many eV wide, and another zero could have counted. Its energy hasn't been tested against measurement."], "structure": {"cell": {"a": 14.732, "b": 3.97, "c": 6.991, "beta": 117.67}, "sites": [["Y", "4i", 0.1157, 0, 0.766], ["Y", "4i", 0.3783, 0, 0.6878], ["Zn", "2a", 0, 0, 0], ["Se", "4i", 0.2448, 0, 0.2345]], "relaxed_in": "r²SCAN+rVV10", "starting_structure": "a calculated one from the Alexandria database"}, "values": {"unscreened_plasma_energy_of_free_electrons_eV": 2.79, "least_unscreened_plasma_energy_over_polarisations_eV": 2.2, "polarisation_of_plasmon_and_onset": "in the direction in which the crystal conducts best", "lowest_plasmon_eV": 13.12, "interband_onset_eV": null, "reflectance_percent": {"450 nm": 36, "550 nm": 42, "633 nm": 46, "650 nm": 47}, "permittivity_at_633_nm": {"ε1": -0.53, "ε2": 11}, "interband_ε2": {"0.5 eV": 37, "0.75 eV": 30, "1 eV": 22, "1.25 eV": 18, "1.5 eV": 14, "2 eV": 11, "3 eV": 5.8, "5 eV": 7.1}, "plasmonic_quality_−ε1/ε2_at_633_nm": 0.05, "colour_CIELAB": {"L*": 71, "a*": 1, "b*": 8, "C*": 9}, "sunlight_absorbed_by_an_opaque_piece_percent": 52, "daylight_through_a_10_nm_film_percent": 42, "width_of_hyperbolic_range_eV": 0.0, "absorption_of_a_small_sphere_in_water_um2_per_um3": {"400 to 700 nm": 27, "700 to 1350 nm": 8.8}, "mean_interband_ε2_from_800_to_2500_nm": 23}, "ground_state": {"method": "r²SCAN+rVV10", "program": "dft", "energy_above_hull_meV_per_atom": 106, "magnetic_order": "none"}, "notes_on_the_results": {"notes": ["The free electrons' plasma energy is 2.79 eV (3.2 nearly perpendicular to the bc plane, 2.9 along b and 2.2 at 7° from c). The plasmon is given for light polarised in the direction in which the crystal conducts best. That polarisation's ε₁ first rises through zero at 2.48 eV, but with an ε₂ of 6.7 that is too damped to count as a plasmon. The lowest zero that is sharp, or has little loss, is the plasmon at 13.12 eV.", "Up to 8 eV, the mean ε₂ of the transitions between bands has a local peak of 7.3 at 4.9 eV. For light polarised in the direction in which the crystal conducts best, the ε₂ of the transitions between bands is already over 1 at 0.3 eV, the lowest energy that is looked at, so no onset is given. A clear window, in which it stays under 1 just above the plasmon, is looked for only where the plasmon lies under 5 eV.", "At 633 nm, by axis, ε is −2.9 + 9.2i at 41° from a, −0.03 + 12i at 13° from c and 1.3 + 14i along b. Depending on the polarisation, the reflectance runs from 45 to 49%, a contrast of 4 points.", "Between 0.5 and 5 eV, a small sphere of it in water absorbs with its most prominent peak at 3.08 eV, where its cross-section for each volume is 37 μm² per μm³ and ε is 0.16 + 5.4i for the polarisation that absorbs most. By 5 eV that cross-section has risen further, to 50. The sphere's plasmon needs ε₁ near −3.5 and a small ε₂.", "From 5.35 eV to 7.45 eV, ε₁ is negative for one polarisation and positive for another, and that is the widest of several such stretches. But to count as hyperbolic it has to be larger in size than ε₂ in both, and no such range is 0.05 eV wide. Within that stretch it comes nearest at 6.08 eV, where ε is −0.62 + 5.4i at 15° from a and 0.60 + 5.7i at 13° from c."]}, "run_times": {"this_property": ["r²SCAN+rVV10 single point with independent-particle optics (7 atoms, 384 k-points, 116 bands, k·p interpolation between the k-points): 73 s on 16 vCPUs (Intel Xeon)."]}}